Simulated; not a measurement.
{"formula": "BaNb2Xe5F22", "space_group": "Fmmm", "property": "effective masses", "method": {"name": "r²SCAN without spin–orbit coupling or phonons, as the bare bands' conductivity masses, averaged over each edge's carriers at 300 K", "program": "The DFT code and BoltzTraP2 26.3.1", "known_error": "We have no test on bands as narrow as its holes', whose masses depend strongly on the functional, and whose real carriers often hop as small polarons, while in our tests the electrons' masses of 12 semiconductors were 8% off HSE06's."}, "notes": ["A carrier's mass is the harmonic mean over directions.", "The distance to the next band is the least at one k-point, among the states within 0.1 eV of the edge.", "Spin–orbit coupling on its heavy atoms can change the masses markedly.", "Values are capped at 50 mₑ. A heavier mass is only rough, and the interpolation's noise can make it far too light.", "Coordinates of k are in the reciprocal axes of the conventional cell.", "The remaining notes are on the crystal's structure and ground state.", "The gap of a halide in r²SCAN is typically 25 to 35% too narrow, by our tests."], "structure": {"cell": {"a": 12.28, "b": 13.81, "c": 13.705}, "sites": [["Ba", "4a", 0, 0, 0], ["Nb", "8d", 0.25, 0, 0.25], ["Xe", "4b", 0, 0, 0.5], ["Xe", "8c", 0, 0.25, 0.25], ["Xe", "8e", 0.25, 0.25, 0], ["F", "8h", 0, 0.3547, 0], ["F", "16m", 0, 0.1786, 0.1216], ["F", "16n", 0.1234, 0, 0.1683], ["F", "16o", 0.185, 0.1161, 0], ["F", "32p", 0.1845, 0.0973, 0.3283]], "relaxed_in": "r²SCAN", "starting_structure": "a calculated one from the Materials Project"}, "values": {"electron_mass_mₑ": 1.7, "electron_masses_by_direction_mₑ": {"along c": 1.4, "along b": 1.4, "along a": 2.5}, "electron_density_of_states_mass_mₑ": 1.5, "effective_density_of_conduction_states_at_300_K_per_cm3": 4.6e+19, "conduction_bottom_at": "zone-boundary point k = (0, 1, 0)", "distance_to_the_next_conduction_band_eV": 0.25, "hole_mass_mₑ": 4.4, "hole_masses_by_direction_mₑ": {"along b": 3.0, "along a": 3.0, "along c": "over 50"}, "hole_density_of_states_mass_mₑ": 5.1, "effective_density_of_valence_states_at_300_K_per_cm3": 2.9e+20, "valence_top_at": "Γ", "distance_to_the_next_valence_band_eV": 0.12}, "ground_state": {"method": "r²SCAN", "program": "dft", "energy_above_hull_meV_per_atom": 0, "magnetic_order": "none"}, "notes_on_the_results": {"notes": ["Holes, whose edge lies at Γ: 2.96 mₑ along b, 2.99 along a and 110 along c, with a harmonic mean of 4.41. Their density-of-states mass, with all bands and valleys, is 5.14 mₑ. At the edge's own wavevector, the next band lies 0.22 eV lower. Among the states within 0.1 eV of the edge, that vertical distance falls to about 0.12 eV."]}, "run_times": {"this_property": ["r²SCAN single point with band energies, 5 runs (30 atoms, 16 k-points): from 9 s (bands at 9 k-points) to 81 s (bands at 320 k-points) on 16 vCPUs (AMD EPYC), summing to 3.3 min.", "r²SCAN single point with band energies (30 atoms, 16 k-points, bands at 1 k-point): 16 s on 4 vCPUs (AMD EPYC).", "BoltzTraP2, band interpolation and Boltzmann transport (30 atoms, 9 bands, 157 irreducible k-points): 5 s on 4 vCPUs (AMD EPYC).", "Together these used 54 vCPU-minutes."]}}